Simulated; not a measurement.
{"formula": "Zr12In3Al", "space_group": "P4/mmm", "property": "relaxed structure and formation energy", "method": {"name": "r²SCAN", "program": "dft", "known_error": "On alloys and other crystals with few anions or none in our tests, it missed measured formation enthalpies by 0.05 eV per atom and volumes by 1.5% on average. Its competing phases and elements may have used any of our builds. Put on one zero, their energies agreed within 0.13 meV per atom in nine of ten, but about one magnetic run in fifty ended in another state."}, "notes": ["A learned potential took the relaxation's first steps, and DFT finished it. No distortion of lower symmetry was looked for, except any that an order of spins or orbitals brings, so the crystal may be unstable against one.", "The hull is built from a list of measured and predicted phases of these elements, in the same method. Most of those were relaxed by a learned potential and then loosely by DFT, which in a few left the potential's cell as it was.", "In our tests the cohesive energies of 22 transition metals missed by 0.4 eV per atom on average, and a compound carries its elements' errors in proportion.", "The states at the Fermi level are averaged over about 0.1 eV.", "A label such as Zr1 counts that element's sites, in the structure's order.", "The formation energy is relative to ω-Zr (lower in r²SCAN than its usual form), tetragonal In and fcc Al.", "Our list of phases has no other structure of this formula, so none was compared."], "structure": {"cell": {"a": 4.445, "c": 17.762}, "sites": [["Zr", "1a", 0, 0, 0], ["Zr", "1b", 0, 0, 0.5], ["Zr", "2g", 0, 0, 0.2524], ["Zr", "4i", 0, 0.5, 0.1262], ["Zr", "4i", 0, 0.5, 0.3796], ["In", "1c", 0.5, 0.5, 0], ["In", "2h", 0.5, 0.5, 0.2524], ["Al", "1d", 0.5, 0.5, 0.5]], "relaxed_in": "r²SCAN", "before_relaxation": {"source": "a calculated one from the Alexandria database", "space_group": "P4/mmm", "cell": {"a": 4.454, "c": 17.771}, "sites": [["Zr", "1a", 0, 0, 0], ["Zr", "1b", 0, 0, 0.5], ["Zr", "2g", 0, 0, 0.2525], ["Zr", "4i", 0, 0.5, 0.1262], ["Zr", "4i", 0, 0.5, 0.3797], ["In", "1c", 0.5, 0.5, 0], ["In", "2h", 0.5, 0.5, 0.2525], ["Al", "1d", 0.5, 0.5, 0.5]]}}, "values": {"formation_energy_eV_per_atom": -0.301, "energy_above_hull_meV_per_atom": 1, "cohesive_energy_eV_per_atom": 5.24, "band_gap_eV": 0.0, "states_at_fermi_level_per_eV_per_atom": 0.7, "unenhanced_sommerfeld_coefficient_mJ_per_K2_per_mol_of_atoms": 1.64, "density_g_per_cm3": 6.94, "volume_Å3_per_atom": 21.94, "magnetic_order": "none", "dimensions_of_bonding": 3, "is_polar": false, "nearest_neighbours_Å": {"Zr–Al": 3.08, "Zr–Zr": 3.08, "Zr–In": 3.14}, "neighbours": {"Zr1, Zr3 and Zr4": "4 In at 3.14 to 3.16 Å and 8 Zr at 3.14 to 3.17 Å [cuboctahedron]", "Zr2": "8 Zr at 3.08 Å and 4 Al at 3.14 Å [cuboctahedron]", "Zr5": "8 Zr (2 at 3.08, 4 at 3.14 and 2 at 3.17 Å), 2 Al at 3.08 Å and 2 In at 3.17 Å [cuboctahedron]", "In1 and In2": "12 Zr at 3.14 to 3.17 Å [cuboctahedron]", "Al": "12 Zr (8 at 3.08 and 4 at 3.14 Å) [cuboctahedron]"}, "lowest_mixture_of_other_formulas": [{"formula": "Zr3In", "space_group": "Pm-3m", "share_of_atoms": 0.5, "formation_energy_eV_per_atom": -0.298, "structure_is_from": "the Materials Project"}, {"formula": "Zr6InAl", "space_group": "P4/mmm", "share_of_atoms": 0.5, "formation_energy_eV_per_atom": -0.304, "structure_is_from": "Alexandria"}], "energy_above_that_mixture_meV_per_atom": 1}, "notes_on_the_results": {"notes": ["The relaxed crystal is itself among the listed phases, one from Alexandria.", "No lower state came from starting with parallel or opposed spins."]}, "run_times": {"relaxation_and_ground_state": ["The learned potential PET-MAD, first guess at the structure, which DFT may not use (16 atoms): 14 s on 4 vCPUs (AMD EPYC).", "r²SCAN single point, 12 runs (16 atoms): from 14 s (98 k-points, light settings) to 34 s (98 k-points, spin-polarised, light settings) on 4 vCPUs (AMD EPYC), summing to 5.7 min.", "r²SCAN single point, 3 runs (16 atoms): from 15 s (98 k-points, spin-polarised, light settings) to 23 s (676 k-points) on 16 vCPUs (AMD EPYC), summing to 60 s.", "r²SCAN relaxation (16 atoms, 144 k-points, 4 steps): 16 s on 16 vCPUs (AMD EPYC).", "r²SCAN single point with band energies (16 atoms, 243 k-points, bands at 77 k-points): 11 s on 16 vCPUs (AMD EPYC).", "Together these used 47 vCPU-minutes."]}}